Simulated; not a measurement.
{"property": "formation energy and charge levels of a defect in a 2D semiconductor or insulator", "host": "monolayer WSe₂ (2H) under 2% biaxial tension", "formula": "WSe2", "defect": "Nb on a site of W", "symbol": "Nb_W", "series": ["Atoms on a site of W, in monolayer WSe₂ under 2% biaxial tension, with what is put in changing", "Nb_W in monolayer WSe₂, with the biaxial strain changing"], "method": "Plane-wave PAW DFT in our DFT code, on a free-standing monolayer that repeats only in its plane, with no symmetry and no vibrations. r²SCAN+rVV10 made 54 rough relaxations in a cell of 48 sites at one k-point, from different sites, remade bonds, random moves and net spins, and from the lowest neutral shapes among 120 relaxations in the learned potential PET-MAD and in another. r²SCAN+rVV10 relaxed the lowest few at each charge in the main cell of 108 sites at Γ, and HSE06, which has no dispersion here, relaxed the lowest few of those, and each charge's shape at the next. r²SCAN+rVV10 also tried HSE06's lowest. rev-vdW-DF2 relaxed only r²SCAN+rVV10's lowest, or failing that HSE06's. Each of these three functionals has its own lattice, which is strained and held. Forces were brought under 0.025 eV/Å. The charges from −2 to +2 were tried. The screened hybrid is a single point on HSE06's structure. It is r²SCAN with a share of exact exchange that follows the sheet's calculated screening, from 6% at short range to 100% at long range. Spin–orbit coupling is only in the values that name it, which are single points with any moment along the normal. Each listed charge's lowest state in the main cell was tested by our DFT code's search for lower electronic states. A charged cell is corrected to a lone defect by our own form of the dielectric-slab correction (after Komsa and others, Phys. Rev. X 4, 031044), with r²SCAN+rVV10's static polarisabilities and the far atoms' potentials.", "lab_check_and_known_error": "This kind missed its lab check for levels, sites and ionisation energies, and passed it for the type of doping. The levels were measured by tunnelling in Mo and W dichalcogenides on substrates, while these sheets are free, and are themselves uncertain by 0.1 to 0.35 eV. With spin–orbit shifts added, HSE06's one-electron levels missed 21 measured depths by 0.30 eV on average (14% of the gap, against a mark of 10%), mostly by being shallower, and ordered 87% of clearly different pairs rightly. Its charge transition levels missed 12 by 0.29 eV (15%), the screened hybrid's by 0.27 (14%), and both ordered only 55% rightly. HSE06 had the measured type of doping in 24 of 26 cases, and the site, shape or spin in 10 of 14, some of them measured on thicker crystals, and two hosts' ionisation energies missed by 3% on average. Before doubtful measurements were set aside those were 25 of 29, 10 of 15 and, for three hosts, 6%. No formation energy was checked against a measurement. In r²SCAN+rVV10, and mostly in Mo and W dichalcogenides, a cell about twice as large moved formation energies and levels by 0.02 eV on average (under 1% of the mean energy or gap), though a shallow carrier's can move by 0.2. In that functional VASP repeated 49 formation energies to 0.02 eV on average (0.7% of their mean size), and 99 levels to under 0.01 eV (0.3% of the gap). In 59 cases from across this kind, a search with three times the starts found an HSE06 state that was over 0.1 eV lower (4% of a typical gap) at 10 of 195 charges, by up to 0.85 eV, though at none in a Mo or W dichalcogenide.", "definitions": "A defect counts as named while its guests stay near their sites and no other atom leaves its own by most of a bond. Other defects of the same atoms, such as swaps, weren't searched in full. Charge transition levels are thermodynamic, between the lowest shapes and spins found at each charge, and include the weakly screened energy of charging a sheet in vacuum. Of the band gaps, only the screened hybrid's and G₀W₀'s have that energy too, so a level just beyond another method's edge (a negative depth) can be inside a free sheet's gap. The screened hybrid's depths can be a few tenths of an eV too large, as its gap is mostly wider than G₀W₀'s and lacks spin–orbit coupling. A substrate or a dielectric would narrow the gap, and make donors and acceptors shallower. A carrier spreads over the cell if its mean weight on the outer half of the atoms is over 60% of that on all. A charge that is only such a carrier isn't counted, and a method that doesn't hold a charge has no value for its levels. A defect that is positive at mid-gap acts as a donor, and one that is negative as an acceptor, while a neutral one may still be a deep trap. There two charges are given where a level lies within 0.1 eV, and a neutral defect's spread carrier counts as given up. The screening length is 2π times the in-plane polarisability. One-electron levels are Kohn–Sham eigenvalues above that method's valence band, aligned by the far atoms with no charge correction. They're among the ten bands on either side of the last filled one, less those that spread over the cell. Without spin or spin–orbit coupling each holds two electrons. HSE06's solid reservoirs have r²SCAN+rVV10's cells, which are scaled to its own minimum unless they hold layers, chains or molecules. In a limit that is rich in one of the host's elements, the monolayer sets the other's, and no further compound is considered. A method in which the monolayer is unstable against its elements has no such limits. Heights count from the bent sheet, and nearest atoms are in Å from the defect's middle, with z along the normal. Moments are Hirshfeld's. A small v is a vacancy.", "notes": ["Nb_W(+1) is counted, in r²SCAN+rVV10 and the runs that start from it, with a net spin of 0 μB.", "Nb_W(+1) has another spin within 0.05 eV in HSE06, so its spin is undecided.", "At the charge +2, HSE06 didn't hold a further hole at the defect.", "At the charge -2, r²SCAN+rVV10 didn't hold a further electron at the defect.", "In the screened hybrid the charge +1 is stable over less than 0.15 eV, which is within the method's error."], "host_values": {"lattice_constants_Å": {"HSE06": [3.353], "r²SCAN+rVV10": [3.365], "rev-vdW-DF2": [3.37]}, "bonds_in_HSE06_Å": {"W–Se": [2.54]}, "band_gap_eV": {"HSE06": 1.79, "screened hybrid": 2.29, "r²SCAN+rVV10": 1.46, "rev-vdW-DF2": 1.37, "r²SCAN+rVV10 with spin–orbit coupling": 1.17}, "valence_band_from_the_vacuum_eV": {"HSE06": -5.56, "screened hybrid": -5.84, "r²SCAN+rVV10": -5.44, "rev-vdW-DF2": -5.41, "r²SCAN+rVV10 with spin–orbit coupling": -5.17}, "static_screening_length_in_r²SCAN+rVV10_Å": 45.5, "formation_energy_eV_per_formula_unit": {"HSE06": -1.91, "r²SCAN+rVV10": -1.59, "rev-vdW-DF2": -1.45}}, "formation_energy_when_neutral_eV": {"caution": "Some of these results are doubtful; see the notes after them.", "from bcc Nb and bcc W": {"HSE06": -1.04, "r²SCAN+rVV10": -1.11, "rev-vdW-DF2": -0.91}, "on the two limits": "They are lower bounds, since a guest's own compounds with the host's elements may form first, which can raise them by several eV.", "W-rich, with Nb from bcc Nb": {"HSE06": -1.04, "r²SCAN+rVV10": -1.11, "rev-vdW-DF2": -0.91}, "Se-rich, with Nb from bcc Nb": {"HSE06": -2.95, "r²SCAN+rVV10": -2.69, "rev-vdW-DF2": -2.36}, "notes_on_the_results": {"caution": ["In rev-vdW-DF2 a carrier spreads over the cell, unlike in HSE06."]}}, "charge_with_the_Fermi_level_at_mid_gap": {"HSE06": "-1", "screened hybrid": "-1", "r²SCAN+rVV10": "-1", "rev-vdW-DF2": "-1"}, "charges_stable_within_the_gap": {"HSE06": [0, -1], "screened hybrid": [1, 0, -1]}, "charge_transition_levels": [{"transition": "(+1/0)", "caution": "Some of these results are doubtful; see the notes after them.", "from_the_vacuum_eV": {"HSE06": -5.78, "screened hybrid": -5.77, "r²SCAN+rVV10": -5.69}, "above_the_valence_band_eV": {"HSE06": -0.22, "screened hybrid": 0.07, "r²SCAN+rVV10": -0.25}, "below_the_conduction_band_eV": {"HSE06": 2.01, "screened hybrid": 2.21, "r²SCAN+rVV10": 1.71}, "notes_on_the_results": {"caution": ["The defect overlaps its images, so this value depends on the cell's size. In r²SCAN+rVV10 it moves by -0.19 eV from Γ to the zone's boundary. At the charge +1, r²SCAN+rVV10 has another shape or spin than HSE06, and rev-vdW-DF2 starts from that."]}}, {"transition": "(0/-1)", "caution": "Some of these results are doubtful; see the notes after them.", "from_the_vacuum_eV": {"HSE06": -5.03, "screened hybrid": -5.03, "r²SCAN+rVV10": -4.98, "rev-vdW-DF2": -4.98, "r²SCAN+rVV10 with spin–orbit coupling": -4.8}, "above_the_valence_band_eV": {"HSE06": 0.53, "screened hybrid": 0.81, "r²SCAN+rVV10": 0.45, "rev-vdW-DF2": 0.42, "r²SCAN+rVV10 with spin–orbit coupling": 0.37}, "below_the_conduction_band_eV": {"HSE06": 1.26, "screened hybrid": 1.47, "r²SCAN+rVV10": 1.0, "rev-vdW-DF2": 0.94, "r²SCAN+rVV10 with spin–orbit coupling": 0.8}, "notes_on_the_results": {"caution": ["In rev-vdW-DF2 and r²SCAN+rVV10 with spin–orbit coupling a carrier spreads over the cell, unlike in HSE06."]}}], "agreement_of_the_methods": "HSE06, r²SCAN+rVV10 and rev-vdW-DF2 agree on the sign of the formation energy from the elements, and span 0.20 eV, or 18% of the largest. HSE06, screened hybrid, r²SCAN+rVV10 and rev-vdW-DF2 agree on its charge at mid-gap. From the vacuum, the 3 functionals' (+1/0) levels span 0.09 eV, or 5% of HSE06's gap. From the vacuum, the 4 functionals' (0/-1) levels span 0.05 eV, or 3% of HSE06's gap.", "states": [{"charge": 1, "method": "HSE06", "net_spin_μB": 2, "structure": "One Nb lies 0.05 Å sideways from a site of W, with 6 Se at 2.58 (×4) and 2.61 (×2) Å and 6 W at 3.33 (×2), 3.41 (×2) and 3.45 (×2) Å.", "largest_moments_μB": ["Nb 0.32", "W 0.22", "W 0.21", "W 0.19", "W 0.19"], "Bader_charges_e": ["Nb +1.54"], "one_electron_levels_in_the_gap_eV": {"HSE06": ["0.24: down, empty, 66% on W, 27% on Se, 7% on Nb", "0.33: down, empty, 51% on W, 33% on Se, 16% on Nb"]}, "charge_correction_eV": 0.67, "nearest_atoms": ["Nb 0.00 0.00 0.00", "Se -1.76 -1.02 1.63", "Se -1.76 -1.02 -1.63", "Se 1.69 -1.03 -1.65", "Se 1.69 -1.03 1.65", "Se -0.05 1.98 1.65", "Se -0.05 1.98 -1.65", "W 3.33 -0.02 0.00", "W 1.65 2.90 0.00", "W -1.77 -2.96 0.00", "W -3.45 -0.05 0.00", "W 1.68 -2.96 0.00", "W -1.72 2.94 0.00"], "next_states_found": [{"higher_by_eV": {"HSE06": 0.01}, "net_spin_μB": 0, "structure": "One Nb lies 0.07 Å sideways from a site of W, with 6 Se at 2.55 (×2) and 2.60 (×4) Å and 6 W at 3.29 (×2), 3.37 (×2) and 3.48 (×2) Å."}]}, {"charge": 0, "method": "HSE06", "net_spin_μB": 1, "structure": "One Nb lies 0.06 Å sideways from a site of W, with 6 Se at 2.56 (×2) and 2.60 (×4) Å and 6 W at 3.32 (×2), 3.37 (×2) and 3.46 (×2) Å.", "largest_moments_μB": ["W 0.25", "W 0.25", "Nb 0.18"], "Bader_charges_e": ["Nb +1.53"], "one_electron_levels_in_the_gap_eV": {"HSE06": ["0.42: down, empty, 56% on W, 31% on Se, 13% on Nb"], "r²SCAN+rVV10 with spin–orbit coupling": []}, "nearest_atoms": ["Nb 0.00 0.00 0.00", "Se 1.68 -0.97 1.67", "Se 1.68 -0.97 -1.67", "Se -0.05 2.01 -1.64", "Se -1.77 -0.96 -1.64", "Se -0.05 2.01 1.64", "Se -1.77 -0.96 1.64", "W 3.32 0.03 0.00", "W 1.63 -2.89 0.00", "W 1.64 2.95 0.00", "W -1.73 -2.89 0.00", "W -1.72 3.00 0.00", "W -3.46 -0.01 0.00"]}, {"charge": -1, "method": "HSE06", "net_spin_μB": 0, "structure": "One Nb lies on a site of W, with 6 Se at 2.58 Å and 6 W at 3.37 Å.", "Bader_charges_e": ["Nb +1.51"], "one_electron_levels_in_the_gap_eV": {"HSE06": [], "r²SCAN+rVV10 with spin–orbit coupling": []}, "charge_correction_eV": 0.73, "nearest_atoms": ["Nb 0.00 0.00 0.00", "Se -1.71 -0.99 -1.66", "Se 0.00 1.98 1.66", "Se 0.00 1.98 -1.66", "Se 1.71 -0.99 -1.65", "Se -1.71 -0.99 1.66", "Se 1.71 -0.99 1.66", "W 1.68 2.92 0.00", "W -1.69 -2.92 0.00", "W -1.68 2.92 0.00", "W 1.69 -2.92 0.00", "W 3.37 -0.01 0.00", "W -3.37 -0.01 0.00"]}], "run_times": ["r²SCAN+rVV10 single point in our DFT code (48 atoms): 22 s on 4 vCPUs (AMD EPYC).", "r²SCAN+rVV10 rough relaxations of the search, up to eight in turn, in our DFT code, 15 runs (48 atoms): 46 to 1,693 s each on 4 vCPUs (AMD EPYC, Intel Xeon).", "relaxations with a learned potential, and not DFT (48 atoms): 4 s on one shared H100.", "relaxations with the learned potential PET-MAD, and not DFT (48 atoms): 49 s on 16 vCPUs (Intel Xeon).", "r²SCAN+rVV10 single point in our DFT code, 5 runs (108 atoms): 34 to 64 s each on 16 vCPUs (AMD EPYC).", "r²SCAN+rVV10 relaxation in our DFT code, 8 runs (108 atoms): 46 to 281 s each on 16 vCPUs (AMD EPYC, Intel Xeon).", "HSE06 single point in our DFT code (108 atoms): 14 s on one H200.", "HSE06 relaxation in our DFT code, 5 runs (108 atoms): 15 to 36 s each on one H200.", "HSE06 relaxation in our DFT code (108 atoms): 721 s on 16 vCPUs (Intel Xeon).", "HSE06 search for a lower electronic state in our DFT code, 3 runs (108 atoms): 42 to 57 s each on one H200.", "HSE06 search for a lower electronic state in our DFT code (108 atoms): 120 s on one H100.", "r²SCAN+rVV10 search for a lower electronic state in our DFT code, 3 runs (108 atoms): 193 to 390 s each on 16 vCPUs (AMD EPYC).", "screened hybrid single point in our DFT code (108 atoms): 32 s on one H200.", "screened hybrid single point with a search for a lower electronic state in our DFT code, 3 runs (108 atoms): 46 to 109 s each on one H200.", "rev-vdW-DF2 single point in our DFT code (108 atoms): 33 s on 16 vCPUs (AMD EPYC).", "rev-vdW-DF2 relaxation with a search for a lower electronic state in our DFT code, 3 runs (108 atoms): 50 to 141 s each on 16 vCPUs (AMD EPYC).", "r²SCAN+rVV10 spin–orbit single point in our DFT code (108 atoms): 16 s on one H200.", "r²SCAN+rVV10 spin–orbit single point with a search for a lower electronic state in our DFT code, 3 runs (108 atoms): 20 to 41 s each on one H200."]}